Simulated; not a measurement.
{"pair": "Y–Sb", "atomic_numbers": [39, 51], "series": ["Short-range repulsion between Y and another atom", "Short-range repulsion between Sb and another atom"], "about": "The energy of two neutral atoms as they're pushed together, over that of the separate atoms in the same method. It sets how an ion scatters and slows in plasma etching, sputtering and implantation. Each value is that of the lowest electronic state found with the nuclei at rest. A real collision can be too fast to stay in that state, and can eject electrons, and in a solid the neighbours change the last few eV.", "method": "All-electron calculations in PySCF, spin-unrestricted, with scalar relativity (spin-free X2C), Gaussian nuclei, density fitting and no spin–orbit coupling. The basis is Dyall's uncontracted all-electron triple-zeta one, to which we added even-tempered diffuse functions, and d and f functions in its gaps. It has no counterpoise correction. Of the functionals, r²SCAN is the main one, and only ωB97M-V has a term for dispersion.", "search": "At each distance r²SCAN searched the spins and the numbers of filled σ, π, δ and φ orbitals, in the like double-zeta basis, with real orbitals and the symmetry C2v. It moved one electron at a time, tried the neighbouring distances' configurations and orbitals, and tried opposite spins on the two atoms. The other methods ranked up to twelve of its configurations within 2 eV of its lowest, in that basis. Its own lowest few and each of theirs were then run in the triple-zeta basis, where each method gives its lowest. They all start from r²SCAN's orbitals, so they can miss a state that it puts higher or lacks, as where Hartree–Fock would part the two spins further, or slide into another of the same symmetry. No solution's stability was tested, so one may be a saddle point, and too high. For each free atom, up to eight within 2 eV were run in every method. A d-block atom was also run from every high-spin filling of its s and d orbitals, and of their hybrids. Under about 100 eV, Hartree–Fock then made a like search of its own for the pair, and gives the lower of its two results. MP2 and CCSD(T) weren't run on that search's states.", "correlated_methods": "CCSD(T) is unrestricted MP2 in the triple-zeta basis, plus the difference between CCSD(T) and MP2 in the double-zeta one, without its highest empty orbitals. For the pair it's the lowest over the configurations that are lowest in r²SCAN, ωB97M-V or MP2. A run with an amplitude over 0.6 has broken down, and isn't counted, for the pair or for an atom. CCSD(T) also needs the same Hartree–Fock determinant in both bases. So under 100 eV it isn't given where a jump in the difference between their MP2 correlation energies suggests otherwise, as at about 0.2% of points. MP2 and CCSD(T) correlate the outer 26 of the 90 electrons, and are given only at distances where a gap still lies between those and the rest. In MP2 tests of four heavy pairs that freeze shallow shells, that raised the repulsion by up to 4% at 20 to 110 eV, and by up to 16% at a few eV.", "formulas": "ZBL, Kr–C and Molière aren't calculations of this pair. They're the general screened Coulomb formulas that simulators of sputtering and implantation use, with the last two on Firsov's screening length, as in SDTrimSP's manual (Mutzke et al., report IPP 2019-02).", "numerical_checks": "A sample of 89 pairs was searched again, about twice as widely. Atoms with open d shells are the hardest to search, and there is one such atom in 39 of those pairs, and two in 14. Of the sample's 1845 distances, the second search was over 0.05 eV lower at 5 (at worst by 0.08 eV, for Mg–La at 2.2 Å, or 4% of its energy of 2.11 eV), and the first at 4 (at worst by 0.12 eV, for Br–Zr at 2 Å, or 7.1% of its energy of -1.67 eV). At 24 test geometries of 12 pairs, a much finer grid, exact integrals on the same density, and dropping fewer nearly dependent functions each moved r²SCAN's repulsion by at most 0.004 eV, and at most 0.7%.", "lab_check": "This sort of pair hasn't been checked against measurements, which we have only for pairs of noble gases. Pairs of noble gases missed our check against 26 curves of 14 pairs, which were fitted to the scattering of fast beams between 1954 and 1974, and mostly come from one review (Leonas, Sov. Phys. Usp. 15, 266 (1973)). At the middles of those curves, from 0.4 to 78 eV, r²SCAN's closest approach is off by a mean 5.4% (the mark was 5%, the signed mean is +3.7% and the worst 13%), CCSD(T)'s by 5.4% and the ZBL formula's by 9.7%. In its changes between pairs, of a mean 0.61 Å, r²SCAN is off by 21% (the mark was a third), with the right sign in 219 of the 222 over 0.1 Å.", "doubts": ["Some of these results are doubtful; see the notes after them."], "free_atoms_in_r²SCAN": {"Y": {"spin": 1, "highest_filled_level_eV": -3.2}, "Sb": {"spin": 3, "highest_filled_level_eV": -5.83}}, "energies_eV": [{"distance_Å": 0.3, "r²SCAN": 11591.6, "LDA": 11563.1, "PBE0": 11584.5, "ωB97M-V": 11591.3, "Hartree–Fock": 11606.3, "ZBL": 11918.8, "Kr–C": 11254.0, "Molière": 12003.0}, {"distance_Å": 0.35, "r²SCAN": 7957.7, "LDA": 7933.7, "PBE0": 7953.5, "ωB97M-V": 7959.2, "Hartree–Fock": 7978.3, "ZBL": 7968.5, "Kr–C": 7506.9, "Molière": 8382.7}, {"distance_Å": 0.4, "r²SCAN": 5481.4, "LDA": 5461.5, "PBE0": 5477.7, "ωB97M-V": 5482.0, "Hartree–Fock": 5496.9, "MP2": 5490.2, "CCSD(T)": 5491.7, "ZBL": 5515.0, "Kr–C": 5171.5, "Molière": 6035.8}, {"distance_Å": 0.45, "r²SCAN": 3899.2, "LDA": 3882.1, "PBE0": 3896.3, "ωB97M-V": 3899.8, "Hartree–Fock": 3914.1, "MP2": 3906.9, "CCSD(T)": 3908.1, "ZBL": 3923.9, "Kr–C": 3656.7, "Molière": 4441.2}, {"distance_Å": 0.5, "r²SCAN": 2876.3, "LDA": 2863.1, "PBE0": 2874.1, "ωB97M-V": 2877.5, "Hartree–Fock": 2887.8, "MP2": 2882.4, "CCSD(T)": 2883.3, "ZBL": 2855.2, "Kr–C": 2642.1, "Molière": 3320.4}, {"distance_Å": 0.6, "r²SCAN": 1669.3, "LDA": 1658.5, "PBE0": 1667.5, "ωB97M-V": 1670.3, "Hartree–Fock": 1680.4, "MP2": 1673.1, "CCSD(T)": 1674.4, "ZBL": 1593.1, "Kr–C": 1452.6, "Molière": 1919.7}, {"distance_Å": 0.7, "r²SCAN": 995.8, "LDA": 987.3, "PBE0": 994.5, "ωB97M-V": 996.9, "Hartree–Fock": 1005.6, "MP2": 998.6, "CCSD(T)": 1000.0, "ZBL": 936.9, "Kr–C": 842.1, "Molière": 1145.0}, {"distance_Å": 0.8, "r²SCAN": 597.6, "LDA": 591.2, "PBE0": 596.7, "ωB97M-V": 598.6, "Hartree–Fock": 605.1, "MP2": 599.0, "CCSD(T)": 600.3, "ZBL": 572.9, "Kr–C": 507.4, "Molière": 697.9}, {"distance_Å": 0.9, "r²SCAN": 372.6, "LDA": 367.6, "PBE0": 371.9, "ωB97M-V": 373.4, "Hartree–Fock": 378.7, "MP2": 373.2, "CCSD(T)": 374.5, "ZBL": 361.2, "Kr–C": 314.6, "Molière": 432.3}, {"distance_Å": 1.0, "r²SCAN": 242.6, "LDA": 238.5, "PBE0": 242.1, "ωB97M-V": 243.3, "Hartree–Fock": 248.1, "MP2": 243.0, "CCSD(T)": 244.2, "ZBL": 233.7, "Kr–C": 199.2, "Molière": 271.2}, {"distance_Å": 1.1, "r²SCAN": 163.1, "LDA": 159.4, "PBE0": 162.6, "ωB97M-V": 163.7, "Hartree–Fock": 168.2, "MP2": 163.3, "CCSD(T)": 164.4, "ZBL": 154.6, "Kr–C": 128.1, "Molière": 171.8}, {"distance_Å": 1.2, "r²SCAN": 111.4, "LDA": 108.1, "PBE0": 111.0, "ωB97M-V": 111.9, "Hartree–Fock": 116.3, "MP2": 111.6, "CCSD(T)": 112.7, "ZBL": 104.3, "Kr–C": 83.44, "Molière": 109.8}, {"distance_Å": 1.3, "r²SCAN": 76.52, "LDA": 73.63, "PBE0": 76.27, "ωB97M-V": 77.03, "Hartree–Fock": 81.03, "MP2": 76.73, "CCSD(T)": 77.74, "ZBL": 71.62, "Kr–C": 54.86, "Molière": 70.62}, {"distance_Å": 1.4, "r²SCAN": 52.17, "LDA": 49.71, "PBE0": 52.12, "ωB97M-V": 52.89, "Hartree–Fock": 56.43, "MP2": 52.46, "CCSD(T)": 53.35, "ZBL": 50.0, "Kr–C": 36.34, "Molière": 45.7}, {"distance_Å": 1.5, "r²SCAN": 35.52, "LDA": 33.39, "PBE0": 35.54, "ωB97M-V": 36.21, "Hartree–Fock": 39.49, "MP2": 35.65, "CCSD(T)": 36.47, "ZBL": 35.44, "Kr–C": 24.23, "Molière": 29.73}, {"distance_Å": 1.6, "r²SCAN": 24.18, "LDA": 21.95, "PBE0": 24.2, "ωB97M-V": 24.47, "Hartree–Fock": 27.87, "MP2": 24.13, "CCSD(T)": 24.73, "ZBL": 25.46, "Kr–C": 16.23, "Molière": 19.43}, {"distance_Å": 1.8, "r²SCAN": 10.47, "LDA": 8.623, "PBE0": 10.43, "ωB97M-V": 10.81, "Hartree–Fock": 13.63, "MP2": 10.41, "CCSD(T)": 11.0, "ZBL": 13.62, "Kr–C": 7.38, "Molière": 8.388}, {"distance_Å": 2.0, "r²SCAN": 3.271, "LDA": 1.712, "PBE0": 3.277, "ωB97M-V": 3.66, "Hartree–Fock": 6.21, "MP2": 3.562, "CCSD(T)": 3.82, "ZBL": 7.576, "Kr–C": 3.4, "Molière": 3.667}, {"distance_Å": 2.2, "r²SCAN": -0.399, "LDA": -1.755, "PBE0": -0.363, "ωB97M-V": 0.057, "Hartree–Fock": 2.278, "MP2": -0.49, "CCSD(T)": -0.006, "ZBL": 4.345, "Kr–C": 1.583, "Molière": 1.619}, {"distance_Å": 2.4, "r²SCAN": -1.979, "LDA": -3.207, "PBE0": -1.912, "ωB97M-V": -1.451, "Hartree–Fock": 0.489, "MP2": -2.067, "CCSD(T)": -1.669, "ZBL": 2.55, "Kr–C": 0.743, "Molière": 0.721}], "closest_approach": {"about": "The turning point of a head-on collision with that energy in the centre-of-mass frame, by interpolating each method's energies.", "values": [{"energy_eV": 1, "distance_Å": {"r²SCAN": 2.104, "LDA": 2.031, "PBE0": 2.105, "ωB97M-V": 2.129, "Hartree–Fock": 2.317, "MP2": 2.106, "CCSD(T)": 2.13, "ZBL": 2.767, "Kr–C": 2.321, "Molière": 2.319}, "formulas'_errors_in_%_of_r²SCAN's_distance": {"ZBL": 31.5, "Kr–C": 10.3, "Molière": 10.2}, "of_the_methods_but_Hartree–Fock": {"spread_in_%_of_r²SCAN's_distance": 4.7, "against_ZBL": "all stop the atoms closer together"}}, {"energy_eV": 3, "distance_Å": {"r²SCAN": 2.011, "LDA": 1.951, "PBE0": 2.011, "ωB97M-V": 2.027, "Hartree–Fock": 2.152, "MP2": 2.021, "CCSD(T)": 2.033, "ZBL": 2.338, "Kr–C": 2.033, "Molière": 2.049}, "formulas'_errors_in_%_of_r²SCAN's_distance": {"ZBL": 16.3, "Kr–C": 1.1, "Molière": 1.9}, "of_the_methods_but_Hartree–Fock": {"spread_in_%_of_r²SCAN's_distance": 4.1, "against_ZBL": "all stop the atoms closer together"}}, {"energy_eV": 10, "distance_Å": {"r²SCAN": 1.81, "LDA": 1.772, "PBE0": 1.809, "ωB97M-V": 1.817, "Hartree–Fock": 1.883, "MP2": 1.809, "CCSD(T)": 1.821, "ZBL": 1.904, "Kr–C": 1.722, "Molière": 1.758}, "formulas'_errors_in_%_of_r²SCAN's_distance": {"ZBL": 5.2, "Kr–C": -4.8, "Molière": -2.9}, "of_the_methods_but_Hartree–Fock": {"spread_in_%_of_r²SCAN's_distance": 2.7, "against_ZBL": "all stop the atoms closer together"}}, {"energy_eV": 30, "distance_Å": {"r²SCAN": 1.544, "LDA": 1.526, "PBE0": 1.544, "ωB97M-V": 1.548, "Hartree–Fock": 1.579, "MP2": 1.545, "CCSD(T)": 1.551, "ZBL": 1.55, "Kr–C": 1.447, "Molière": 1.498}, "formulas'_errors_in_%_of_r²SCAN's_distance": {"ZBL": 0.4, "Kr–C": -6.3, "Molière": -3.0}, "of_the_methods_but_Hartree–Fock": {"spread_in_%_of_r²SCAN's_distance": 1.6, "against_ZBL": "they disagree on the sign"}}, {"energy_eV": 100, "distance_Å": {"r²SCAN": 1.229, "LDA": 1.22, "PBE0": 1.228, "ωB97M-V": 1.23, "Hartree–Fock": 1.242, "MP2": 1.229, "CCSD(T)": 1.232, "ZBL": 1.211, "Kr–C": 1.157, "Molière": 1.221}, "formulas'_errors_in_%_of_r²SCAN's_distance": {"ZBL": -1.4, "Kr–C": -5.8, "Molière": -0.6}, "of_the_methods_but_Hartree–Fock": {"spread_in_%_of_r²SCAN's_distance": 1.0, "against_ZBL": "all stop the atoms farther apart"}}, {"energy_eV": 300, "distance_Å": {"r²SCAN": 0.949, "LDA": 0.946, "PBE0": 0.949, "ωB97M-V": 0.95, "Hartree–Fock": 0.954, "MP2": 0.95, "CCSD(T)": 0.951, "ZBL": 0.942, "Kr–C": 0.91, "Molière": 0.978}, "formulas'_errors_in_%_of_r²SCAN's_distance": {"ZBL": -0.8, "Kr–C": -4.1, "Molière": 3.0}, "of_the_methods_but_Hartree–Fock": {"spread_in_%_of_r²SCAN's_distance": 0.5, "against_ZBL": "all stop the atoms farther apart"}}, {"energy_eV": 1000, "distance_Å": {"r²SCAN": 0.699, "LDA": 0.698, "PBE0": 0.699, "ωB97M-V": 0.699, "Hartree–Fock": 0.701, "MP2": 0.7, "CCSD(T)": 0.7, "ZBL": 0.687, "Kr–C": 0.668, "Molière": 0.727}, "formulas'_errors_in_%_of_r²SCAN's_distance": {"ZBL": -1.7, "Kr–C": -4.5, "Molière": 4.0}, "of_the_methods_but_Hartree–Fock": {"spread_in_%_of_r²SCAN's_distance": 0.4, "against_ZBL": "all stop the atoms farther apart"}}, {"energy_eV": 3000, "distance_Å": {"r²SCAN": 0.4928, "LDA": 0.4921, "PBE0": 0.4927, "ωB97M-V": 0.4929, "Hartree–Fock": 0.4935, "MP2": 0.4932, "CCSD(T)": 0.4932, "ZBL": 0.492, "Kr–C": 0.4801, "Molière": 0.518}, "formulas'_errors_in_%_of_r²SCAN's_distance": {"ZBL": -0.2, "Kr–C": -2.6, "Molière": 5.1}, "of_the_methods_but_Hartree–Fock": {"spread_in_%_of_r²SCAN's_distance": 0.2, "against_ZBL": "all stop the atoms farther apart"}}]}, "momentum_transfer_cross_section": {"about": "The classical scattering integral of 1 − cos θ over the impact area, at that energy in the centre-of-mass frame, by our own quadrature. A calculated curve counts only where it's positive, so the pair's attraction is left out. The nuclear stopping is the energy that the moving atom loses to one at rest, integrated over the impact area, and so is that area times half its loss in a head-on collision. It's for the elements' mean masses, and leaves out electronic stopping.", "values": [{"energy_eV": 100, "area_Å²": {"r²SCAN": 5.54, "LDA": 5.46, "PBE0": 5.53, "ωB97M-V": 5.56, "Hartree–Fock": 5.67, "MP2": 5.54, "CCSD(T)": 5.57, "ZBL": 5.34, "Kr–C": 4.82, "Molière": 5.29}, "formulas'_errors_in_%_of_r²SCAN's_area": {"ZBL": -3.7, "Kr–C": -12.9, "Molière": -4.4}, "nuclear_stopping": {"Y on Sb": {"energy_in_the_laboratory_eV": 173, "eV_Å²": {"r²SCAN": 467.0, "ZBL": 450.0}}, "Sb on Y": {"energy_in_the_laboratory_eV": 237, "eV_Å²": {"r²SCAN": 640.0, "ZBL": 617.0}}}}, {"energy_eV": 300, "area_Å²": {"r²SCAN": 3.4, "LDA": 3.37, "PBE0": 3.4, "ωB97M-V": 3.41, "Hartree–Fock": 3.44, "MP2": 3.4, "CCSD(T)": 3.41, "ZBL": 3.3, "Kr–C": 3.07, "Molière": 3.49}, "formulas'_errors_in_%_of_r²SCAN's_area": {"ZBL": -3.0, "Kr–C": -9.8, "Molière": 2.7}, "nuclear_stopping": {"Y on Sb": {"energy_in_the_laboratory_eV": 519, "eV_Å²": {"r²SCAN": 861.0, "ZBL": 835.0}}, "Sb on Y": {"energy_in_the_laboratory_eV": 711, "eV_Å²": {"r²SCAN": 1180.0, "ZBL": 1140.0}}}}, {"energy_eV": 1000, "area_Å²": {"r²SCAN": 1.87, "LDA": 1.86, "PBE0": 1.86, "ωB97M-V": 1.87, "Hartree–Fock": 1.88, "MP2": 1.87, "CCSD(T)": 1.87, "ZBL": 1.82, "Kr–C": 1.71, "Molière": 2.02}, "formulas'_errors_in_%_of_r²SCAN's_area": {"ZBL": -2.6, "Kr–C": -8.2, "Molière": 8.2}, "nuclear_stopping": {"Y on Sb": {"energy_in_the_laboratory_eV": 1730, "eV_Å²": {"r²SCAN": 1580.0, "ZBL": 1530.0}}, "Sb on Y": {"energy_in_the_laboratory_eV": 2370, "eV_Å²": {"r²SCAN": 2160.0, "ZBL": 2100.0}}}}, {"energy_eV": 3000, "area_Å²": {"r²SCAN": 0.992, "LDA": 0.989, "PBE0": 0.992, "ωB97M-V": 0.993, "Hartree–Fock": 0.996, "MP2": 0.994, "CCSD(T)": 0.994, "ZBL": 0.97, "Kr–C": 0.921, "Molière": 1.09}, "formulas'_errors_in_%_of_r²SCAN's_area": {"ZBL": -2.3, "Kr–C": -7.2, "Molière": 9.7}, "nuclear_stopping": {"Y on Sb": {"energy_in_the_laboratory_eV": 5191, "eV_Å²": {"r²SCAN": 2510.0, "ZBL": 2460.0}}, "Sb on Y": {"energy_in_the_laboratory_eV": 7109, "eV_Å²": {"r²SCAN": 3440.0, "ZBL": 3360.0}}}}]}, "electronic_states": {"about": "In r²SCAN. The screening is the energy as a share of the bare nuclei's repulsion. The spin is the excess of electrons with one spin over those with the other, or 2S. Where S² is well over S(S + 1), the determinant mixes several spin states, and its spin needn't be the true ground state's. Other methods' spins are given where their lowest configuration's differs. A dipole is positive if the second atom's end is. The next configuration's energy is over the lowest's, and is given only where one that was run lies within 1 eV. It has to differ in its numbers of σ, π, δ or φ electrons, or of doubly filled orbitals.", "values": [{"distance_Å": 0.3, "screening": 0.121, "electrons": "32 σ, 39 π, 15 δ, 4 φ", "spin": 2, "S²": 2.01, "highest_filled_level_eV": -4.2, "dipole_D": -2.8, "spin_in_other_methods": {"Hartree–Fock": 4}, "next_configuration_eV": 0.04, "starts_tried": 27}, {"distance_Å": 0.35, "screening": 0.0972, "electrons": "33 σ, 38 π, 15 δ, 4 φ", "spin": 4, "S²": 6.01, "highest_filled_level_eV": -4.49, "dipole_D": -2.3, "spin_in_other_methods": {"LDA": 2}, "next_configuration_eV": 0.73, "starts_tried": 27}, {"distance_Å": 0.4, "screening": 0.0766, "electrons": "35 σ, 37 π, 14 δ, 4 φ", "spin": 4, "S²": 6.01, "highest_filled_level_eV": -3.63, "dipole_D": -2.59, "spin_in_other_methods": {"LDA": 2, "ωB97M-V": 2, "MP2": 2}, "next_configuration_eV": 0.17, "starts_tried": 27}, {"distance_Å": 0.45, "screening": 0.0613, "electrons": "36 σ, 36 π, 14 δ, 4 φ", "spin": 0, "S²": 1.08, "highest_filled_level_eV": -4.04, "dipole_D": -0.68, "spin_in_other_methods": {"LDA": 2, "PBE0": 2, "ωB97M-V": 2, "Hartree–Fock": 4, "MP2": 2, "CCSD(T)": 2}, "starts_tried": 27}, {"distance_Å": 0.5, "screening": 0.0502, "electrons": "36 σ, 38 π, 14 δ, 2 φ", "spin": 6, "S²": 12.02, "highest_filled_level_eV": -4.73, "dipole_D": -3.48, "next_configuration_eV": 0.9, "starts_tried": 25}, {"distance_Å": 0.6, "screening": 0.035, "electrons": "36 σ, 40 π, 14 δ", "spin": 2, "S²": 2.01, "highest_filled_level_eV": -4.41, "dipole_D": -4.51, "next_configuration_eV": 0.1, "starts_tried": 23}, {"distance_Å": 0.7, "screening": 0.0243, "electrons": "36 σ, 40 π, 14 δ", "spin": 2, "S²": 2.0, "highest_filled_level_eV": -4.3, "dipole_D": -4.41, "next_configuration_eV": 0.85, "starts_tried": 21}, {"distance_Å": 0.8, "screening": 0.0167, "electrons": "36 σ, 40 π, 14 δ", "spin": 2, "S²": 2.0, "highest_filled_level_eV": -4.33, "dipole_D": -4.34, "next_configuration_eV": 0.82, "starts_tried": 18}, {"distance_Å": 0.9, "screening": 0.0117, "electrons": "36 σ, 40 π, 14 δ", "spin": 2, "S²": 2.0, "highest_filled_level_eV": -4.35, "dipole_D": -4.73, "next_configuration_eV": 0.8, "starts_tried": 18}, {"distance_Å": 1.0, "screening": 0.00847, "electrons": "36 σ, 40 π, 14 δ", "spin": 2, "S²": 2.01, "highest_filled_level_eV": -4.17, "dipole_D": -5.11, "next_configuration_eV": 0.78, "starts_tried": 19}, {"distance_Å": 1.1, "screening": 0.00626, "electrons": "36 σ, 40 π, 14 δ", "spin": 2, "S²": 2.01, "highest_filled_level_eV": -3.8, "dipole_D": -5.22, "next_configuration_eV": 0.74, "starts_tried": 19}, {"distance_Å": 1.2, "screening": 0.00467, "electrons": "36 σ, 40 π, 14 δ", "spin": 2, "S²": 2.01, "highest_filled_level_eV": -3.32, "dipole_D": -5.03, "next_configuration_eV": 0.67, "starts_tried": 18}, {"distance_Å": 1.3, "screening": 0.00347, "electrons": "37 σ, 40 π, 13 δ", "spin": 2, "S²": 2.01, "highest_filled_level_eV": -3.72, "dipole_D": -1.76, "next_configuration_eV": 0.06, "starts_tried": 18}, {"distance_Å": 1.4, "screening": 0.00255, "electrons": "37 σ, 40 π, 13 δ", "spin": 2, "S²": 2.01, "highest_filled_level_eV": -3.73, "dipole_D": -1.93, "next_configuration_eV": 0.67, "starts_tried": 16}, {"distance_Å": 1.5, "screening": 0.00186, "electrons": "37 σ, 40 π, 13 δ", "spin": 2, "S²": 2.01, "highest_filled_level_eV": -3.61, "dipole_D": -1.96, "spin_in_other_methods": {"ωB97M-V": 0, "MP2": 0, "CCSD(T)": 0}, "next_configuration_eV": 0.71, "starts_tried": 15}, {"distance_Å": 1.6, "screening": 0.00135, "electrons": "37 σ, 40 π, 13 δ", "spin": 2, "S²": 2.01, "highest_filled_level_eV": -3.27, "dipole_D": -1.82, "spin_in_other_methods": {"LDA": 0, "PBE0": 0, "ωB97M-V": 0, "MP2": 0, "CCSD(T)": 0}, "next_configuration_eV": 0.3, "starts_tried": 20}, {"distance_Å": 1.8, "screening": 0.000658, "electrons": "38 σ, 40 π, 12 δ", "spin": 0, "S²": 0.74, "highest_filled_level_eV": -3.94, "dipole_D": -1.63, "spin_in_other_methods": {"Hartree–Fock": 2}, "next_configuration_eV": 0.04, "starts_tried": 19}, {"distance_Å": 2.0, "screening": 0.000228, "electrons": "38 σ, 40 π, 12 δ", "spin": 0, "S²": 0.35, "highest_filled_level_eV": -3.93, "dipole_D": -3.37, "next_configuration_eV": 0.2, "starts_tried": 15}, {"distance_Å": 2.2, "screening": -3.06e-05, "electrons": "38 σ, 40 π, 12 δ", "spin": 0, "S²": 0.0, "highest_filled_level_eV": -4.16, "dipole_D": -5.27, "next_configuration_eV": 0.49, "starts_tried": 15}, {"distance_Å": 2.4, "screening": -0.000166, "electrons": "38 σ, 40 π, 12 δ", "spin": 0, "S²": 0.0, "highest_filled_level_eV": -4.41, "dipole_D": -6.34, "next_configuration_eV": 0.64, "starts_tried": 16}]}, "convergence_with_the_basis": [{"distance_Å": 0.5, "r²SCAN_eV": {"double_zeta": 2899.8, "triple_zeta": 2876.3, "quadruple_zeta": 2865.7}, "triple_over_quadruple_in_%": 0.4}, {"distance_Å": 1.0, "r²SCAN_eV": {"double_zeta": 244.9, "triple_zeta": 242.6, "quadruple_zeta": 241.8}, "triple_over_quadruple_in_%": 0.4}, {"distance_Å": 1.5, "r²SCAN_eV": {"double_zeta": 35.71, "triple_zeta": 35.52, "quadruple_zeta": 35.29}, "triple_over_quadruple_in_%": 0.7}, {"distance_Å": 2.0, "r²SCAN_eV": {"double_zeta": 3.27, "triple_zeta": 3.271, "quadruple_zeta": 3.234}, "triple_over_quadruple_in_%": 1.1}], "against_VASP": {"about": "How close VASP's PAW files can come. These are other runs than those above: r²SCAN without spin and with Fermi smearing of 0.3 eV, for the pair and its atoms, so that both codes treat spin and occupations alike. The values are free energies. VASP had its PBE-made files, a cubic box of 11 Å and the stated cutoff. Its error is against PySCF with all electrons, and includes those of its frozen cores, its overlapping spheres, its cutoff and its box, and that of PySCF's basis. The box's reached 3.5% in tests with Cs, at 3 eV. VASP's error is given as a percentage only where the all-electron repulsion is over 3 eV. A null is a run that didn't converge or finish, as VASP's may not where its spheres overlap far.", "values": [{"distance_Å": 1.0, "all_electrons_eV": 242.2, "VASP_eV": {"Y_sv and Sb at 400 eV": 107.2, "Y_sv_GW and Sb_sv_GW at 900 eV": 261.4}, "error_in_%": {"Y_sv and Sb at 400 eV": -55.7, "Y_sv_GW and Sb_sv_GW at 900 eV": 7.9}}, {"distance_Å": 1.1, "all_electrons_eV": 162.6, "VASP_eV": {"Y_sv and Sb at 400 eV": 78.22, "Y_sv_GW and Sb_sv_GW at 900 eV": 170.3}, "error_in_%": {"Y_sv and Sb at 400 eV": -51.9, "Y_sv_GW and Sb_sv_GW at 900 eV": 4.7}}, {"distance_Å": 1.2, "all_electrons_eV": 110.9, "VASP_eV": {"Y_sv and Sb at 400 eV": 60.05, "Y_sv_GW and Sb_sv_GW at 900 eV": 113.0}, "error_in_%": {"Y_sv and Sb at 400 eV": -45.8, "Y_sv_GW and Sb_sv_GW at 900 eV": 1.9}}, {"distance_Å": 1.3, "all_electrons_eV": 75.82, "VASP_eV": {"Y_sv and Sb at 400 eV": 48.39, "Y_sv_GW and Sb_sv_GW at 900 eV": 76.19}, "error_in_%": {"Y_sv and Sb at 400 eV": -36.2, "Y_sv_GW and Sb_sv_GW at 900 eV": 0.5}}, {"distance_Å": 1.4, "all_electrons_eV": 51.66, "VASP_eV": {"Y_sv and Sb at 400 eV": 39.04, "Y_sv_GW and Sb_sv_GW at 900 eV": 51.59}, "error_in_%": {"Y_sv and Sb at 400 eV": -24.4, "Y_sv_GW and Sb_sv_GW at 900 eV": -0.1}}, {"distance_Å": 1.5, "all_electrons_eV": 34.97, "VASP_eV": {"Y_sv and Sb at 400 eV": 30.09, "Y_sv_GW and Sb_sv_GW at 900 eV": 34.79}, "error_in_%": {"Y_sv and Sb at 400 eV": -13.9, "Y_sv_GW and Sb_sv_GW at 900 eV": -0.5}}, {"distance_Å": 1.6, "all_electrons_eV": 23.45, "VASP_eV": {"Y_sv and Sb at 400 eV": 21.83, "Y_sv_GW and Sb_sv_GW at 900 eV": 23.28}, "error_in_%": {"Y_sv and Sb at 400 eV": -6.9, "Y_sv_GW and Sb_sv_GW at 900 eV": -0.7}}, {"distance_Å": 1.8, "all_electrons_eV": 9.653, "VASP_eV": {"Y_sv and Sb at 400 eV": 9.6, "Y_sv_GW and Sb_sv_GW at 900 eV": 9.552}, "error_in_%": {"Y_sv and Sb at 400 eV": -0.5, "Y_sv_GW and Sb_sv_GW at 900 eV": -1.0}}, {"distance_Å": 2.0, "all_electrons_eV": 2.436, "VASP_eV": {"Y_sv and Sb at 400 eV": 2.504, "Y_sv_GW and Sb_sv_GW at 900 eV": 2.391}}, {"distance_Å": 2.2, "all_electrons_eV": -1.187, "VASP_eV": {"Y_sv and Sb at 400 eV": -1.156, "Y_sv_GW and Sb_sv_GW at 900 eV": -1.193}}, {"distance_Å": 2.4, "all_electrons_eV": -2.796, "VASP_eV": {"Y_sv and Sb at 400 eV": -2.768, "Y_sv_GW and Sb_sv_GW at 900 eV": -2.78}}]}, "notes_on_the_results": {"doubts": ["At 1.6 Å a coupled-cluster amplitude is over 0.25, so one determinant describes the pair poorly, and MP2 and CCSD(T) are less sure there."]}, "run_times": ["a free atom's levels in PySCF, in r²SCAN and then Hartree–Fock, to choose its frozen core, 2 runs (1 atoms): 4 to 17 s each on 16 vCPUs (AMD EPYC).", "all-electron runs of a free atom in PySCF: a search of its configurations in r²SCAN, and then LDA, PBE0, ωB97M-V, Hartree–Fock, MP2 and CCSD(T), 2 runs (1 atoms): 101 to 137 s each on 16 vCPUs (AMD EPYC).", "all-electron runs of the pair at each distance in PySCF: a search of its configurations in r²SCAN, and then LDA, PBE0, ωB97M-V, Hartree–Fock, MP2 and CCSD(T) (2 atoms): 7,456 s on 32 vCPUs (AMD EPYC).", "a search of the pair's configurations, in all-electron Hartree–Fock in PySCF (2 atoms): 4,718 s on 16 vCPUs (AMD EPYC).", "all-electron runs of a free atom in PySCF, from each high-spin filling of its s and d orbitals: r²SCAN, LDA, PBE0, ωB97M-V, Hartree–Fock, MP2 and CCSD(T) (1 atoms): 120 s on 16 vCPUs (AMD EPYC).", "all-electron r²SCAN single points without spin in PySCF, of the pair and its atoms (2 atoms): 209 s on 16 vCPUs (AMD EPYC)."]}